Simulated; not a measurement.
{"series": "the step X–H + HF → X–F + H₂ (X is the site's own atom), at the dangling bonds in a stack of Al₂O₃ on As-terminated In₀.₅Ga₀.₅As(001)", "what_changes": "the site", "about": "These values are gathered from the members' own records, and the series may have further members that aren't given here. A pair of members is compared in the methods that have both. The methods disagree on it if two put it in opposite orders, each by more than any stated margin, and it's otherwise too close to tell if one is within that margin. Signs are counted likewise. A percentage is null where the mean size is within the margin. Agreement between methods doesn't show that they're right.", "quantities": [{"quantity": "the barrier from the start, in eV", "methods_and_checks": ["Plane-wave PAW DFT, with waves that fade out about a cutoff of 510 eV and end at 561, the one k-point (¼, ¼, ¼) and 0.01 eV of Gaussian smearing. A learned potential proposed each route, and r²SCAN and HSE06 each relaxed its ends and its elastic band, unless a member's note says otherwise. The other hybrids are single points on HSE06's path, and the other functionals on r²SCAN's. Each member has its own lowest route, so the partner atoms can differ, as well as what the series changes. A route has a start and an end. Each is this route's own local minimum, with the reactants or the products side by side, and their lowest form can lie well under it. A site alone was relaxed once from the clean stack's structure, with no search for lower forms. Against 10 measured activation energies of H₂'s reaction with dangling bonds and of the H's loss, with zero-point terms, HSE06 was 0.35 eV off on average (16% of their size). That missed our marks, but beat predicting no change between like cases. The others' mean misses were: HISS 0.36 eV (17%), r²SCAN 0.39 eV (18%). At the Si and Ge of a channel, its barriers counted from H₂ in the gas were on average 0.33 eV too low (21%), and its energies to free an H atom 0.48 eV too high (18%). Some of the measured barriers count from H₂ dissolved in the oxide, which could move that first error by 0.1 eV (6%) either way. Those are all in Si, SiGe, SiC or SiO₂, and no other material's, passivant's or step's energy was checked. On Al₂O₃ on As-terminated In₀.₅Ga₀.₅As(001): Its faces' As was allowed to bond to the film's metal but not to O, which sets a large dipole. Seven As atoms there are threefold. In HSE06 the film's bands, and probably its defects' levels with them, lie 1.7 eV lower against the channel than on a cation-terminated (001) face, and the barrier for electrons is 1.1 eV in place of 2.8. Measured barriers are nearer the latter."], "members": [{"member": "a dangling bond on As, backed by one Al, one Ga and one In, at H107, 1.0 Å into the In₀.₅Ga₀.₅As from interface 2, the lower As-terminated (001) face of In₀.₅Ga₀.₅As under Al₂O₃", "note": "In HSE06 and r²SCAN the program warned that an end may lie above its minimum, which would make the barrier from it too low. In HSE06 the path from the end has to climb at least 0.84 eV out of a well past the top, which is more than its barrier. So no rate is given that way. In HSE06 the path passes a well of at least 0.84 eV, so it is more than one step, and only one of its tops was climbed. In HSE06 the path dips at least 0.32 eV under its start on that side of the top, so the barrier from that dip is higher. In r²SCAN the path from the end has to climb at least 0.76 eV out of a well past the top, which is more than its barrier. So no rate is given that way. In r²SCAN the path passes a well of at least 0.76 eV, so it is more than one step, and only one of its tops was climbed. In r²SCAN the path dips at least 0.27 eV under its start on that side of the top, so the barrier from that dip is higher.", "HSE06": 1.06, "HISS": 1.06, "r²SCAN": 0.98, "r²SCAN+rVV10": 0.97, "RPBE": 0.88}, {"member": "a dangling bond on As, backed by one As, one Ga and one In, at H105, 1.3 Å into the In₀.₅Ga₀.₅As from interface 1, the upper As-terminated (001) face of In₀.₅Ga₀.₅As under Al₂O₃", "note": "In HSE06 and r²SCAN the program warned that an end may lie above its minimum, which would make the barrier from it too low. In HSE06 the path passes a well of at least 0.23 eV, so it is more than one step, and only one of its tops was climbed. In HSE06 the path dips at least 0.13 eV under its start on that side of the top, so the barrier from that dip is higher. In r²SCAN the path passes a well of at least 0.31 eV, so it is more than one step, and only one of its tops was climbed. In r²SCAN the path dips at least 0.19 eV under its start on that side of the top, so the barrier from that dip is higher.", "HSE06": 1.5, "HISS": 1.62, "r²SCAN": 1.32, "r²SCAN+rVV10": 1.33, "RPBE": 1.13}], "agreement": {"margin": 0.05, "all methods": {"on_each_member's_sign": {"agree": 2, "disagree": 0}, "on_each_pair's_order": {"agree": 1, "disagree": 0}}, "HISS against HSE06": {"on_each_member's_sign": {"agree": 2, "disagree": 0}, "on_each_pair's_order": {"agree": 1, "disagree": 0}, "mean_difference": 0.06, "mean_absolute_difference_as_percent_of_the_mean_size": 4.7, "mean_absolute_difference_in_changes_between_members_as_percent_of_their_mean_size": 27.3}, "r²SCAN against HSE06": {"on_each_member's_sign": {"agree": 2, "disagree": 0}, "on_each_pair's_order": {"agree": 1, "disagree": 0}, "mean_difference": -0.13, "mean_absolute_difference_as_percent_of_the_mean_size": 10.2, "mean_absolute_difference_in_changes_between_members_as_percent_of_their_mean_size": 22.7}, "r²SCAN+rVV10 against HSE06": {"on_each_member's_sign": {"agree": 2, "disagree": 0}, "on_each_pair's_order": {"agree": 1, "disagree": 0}, "mean_difference": -0.13, "mean_absolute_difference_as_percent_of_the_mean_size": 10.2, "mean_absolute_difference_in_changes_between_members_as_percent_of_their_mean_size": 18.2}, "RPBE against HSE06": {"on_each_member's_sign": {"agree": 2, "disagree": 0}, "on_each_pair's_order": {"agree": 1, "disagree": 0}, "mean_difference": -0.275, "mean_absolute_difference_as_percent_of_the_mean_size": 21.5, "mean_absolute_difference_in_changes_between_members_as_percent_of_their_mean_size": 43.2}}}, {"quantity": "the reverse barrier, in eV", "methods_and_checks": ["Plane-wave PAW DFT, with waves that fade out about a cutoff of 510 eV and end at 561, the one k-point (¼, ¼, ¼) and 0.01 eV of Gaussian smearing. A learned potential proposed each route, and r²SCAN and HSE06 each relaxed its ends and its elastic band, unless a member's note says otherwise. The other hybrids are single points on HSE06's path, and the other functionals on r²SCAN's. Each member has its own lowest route, so the partner atoms can differ, as well as what the series changes. A route has a start and an end. Each is this route's own local minimum, with the reactants or the products side by side, and their lowest form can lie well under it. A site alone was relaxed once from the clean stack's structure, with no search for lower forms. Against 10 measured activation energies of H₂'s reaction with dangling bonds and of the H's loss, with zero-point terms, HSE06 was 0.35 eV off on average (16% of their size). That missed our marks, but beat predicting no change between like cases. The others' mean misses were: HISS 0.36 eV (17%), r²SCAN 0.39 eV (18%). At the Si and Ge of a channel, its barriers counted from H₂ in the gas were on average 0.33 eV too low (21%), and its energies to free an H atom 0.48 eV too high (18%). Some of the measured barriers count from H₂ dissolved in the oxide, which could move that first error by 0.1 eV (6%) either way. Those are all in Si, SiGe, SiC or SiO₂, and no other material's, passivant's or step's energy was checked. On Al₂O₃ on As-terminated In₀.₅Ga₀.₅As(001): Its faces' As was allowed to bond to the film's metal but not to O, which sets a large dipole. Seven As atoms there are threefold. In HSE06 the film's bands, and probably its defects' levels with them, lie 1.7 eV lower against the channel than on a cation-terminated (001) face, and the barrier for electrons is 1.1 eV in place of 2.8. Measured barriers are nearer the latter."], "members": [{"member": "a dangling bond on As, backed by one Al, one Ga and one In, at H107, 1.0 Å into the In₀.₅Ga₀.₅As from interface 2, the lower As-terminated (001) face of In₀.₅Ga₀.₅As under Al₂O₃", "note": "In HSE06 and r²SCAN the program warned that an end may lie above its minimum, which would make the barrier from it too low. In HSE06 the path from the end has to climb at least 0.84 eV out of a well past the top, which is more than its barrier. So no rate is given that way. In HSE06 the path passes a well of at least 0.84 eV, so it is more than one step, and only one of its tops was climbed. In HSE06 the path dips at least 0.32 eV under its start on that side of the top, so the barrier from that dip is higher. In r²SCAN the path from the end has to climb at least 0.76 eV out of a well past the top, which is more than its barrier. So no rate is given that way. In r²SCAN the path passes a well of at least 0.76 eV, so it is more than one step, and only one of its tops was climbed. In r²SCAN the path dips at least 0.27 eV under its start on that side of the top, so the barrier from that dip is higher.", "HSE06": 0.12, "HISS": 0.08, "r²SCAN": 0.09, "r²SCAN+rVV10": 0.09, "RPBE": 0.16}, {"member": "a dangling bond on As, backed by one As, one Ga and one In, at H105, 1.3 Å into the In₀.₅Ga₀.₅As from interface 1, the upper As-terminated (001) face of In₀.₅Ga₀.₅As under Al₂O₃", "note": "In HSE06 and r²SCAN the program warned that an end may lie above its minimum, which would make the barrier from it too low. In HSE06 the path passes a well of at least 0.23 eV, so it is more than one step, and only one of its tops was climbed. In HSE06 the path dips at least 0.13 eV under its start on that side of the top, so the barrier from that dip is higher. In r²SCAN the path passes a well of at least 0.31 eV, so it is more than one step, and only one of its tops was climbed. In r²SCAN the path dips at least 0.19 eV under its start on that side of the top, so the barrier from that dip is higher.", "HSE06": 1.19, "HISS": 1.28, "r²SCAN": 1.08, "r²SCAN+rVV10": 1.09, "RPBE": 1.02}], "agreement": {"margin": 0.05, "all methods": {"on_each_member's_sign": {"agree": 2, "disagree": 0}, "on_each_pair's_order": {"agree": 1, "disagree": 0}}, "HISS against HSE06": {"on_each_member's_sign": {"agree": 2, "disagree": 0}, "on_each_pair's_order": {"agree": 1, "disagree": 0}, "mean_difference": 0.025, "mean_absolute_difference_as_percent_of_the_mean_size": 9.9, "mean_absolute_difference_in_changes_between_members_as_percent_of_their_mean_size": 12.1}, "r²SCAN against HSE06": {"on_each_member's_sign": {"agree": 2, "disagree": 0}, "on_each_pair's_order": {"agree": 1, "disagree": 0}, "mean_difference": -0.07, "mean_absolute_difference_as_percent_of_the_mean_size": 10.7, "mean_absolute_difference_in_changes_between_members_as_percent_of_their_mean_size": 7.5}, "r²SCAN+rVV10 against HSE06": {"on_each_member's_sign": {"agree": 2, "disagree": 0}, "on_each_pair's_order": {"agree": 1, "disagree": 0}, "mean_difference": -0.065, "mean_absolute_difference_as_percent_of_the_mean_size": 9.9, "mean_absolute_difference_in_changes_between_members_as_percent_of_their_mean_size": 6.5}, "RPBE against HSE06": {"on_each_member's_sign": {"agree": 2, "disagree": 0}, "on_each_pair's_order": {"agree": 1, "disagree": 0}, "mean_difference": -0.065, "mean_absolute_difference_as_percent_of_the_mean_size": 16.0, "mean_absolute_difference_in_changes_between_members_as_percent_of_their_mean_size": 19.6}}}, {"quantity": "the reaction energy, in eV", "methods_and_checks": ["Plane-wave PAW DFT, with waves that fade out about a cutoff of 510 eV and end at 561, the one k-point (¼, ¼, ¼) and 0.01 eV of Gaussian smearing. A learned potential proposed each route, and r²SCAN and HSE06 each relaxed its ends and its elastic band, unless a member's note says otherwise. The other hybrids are single points on HSE06's path, and the other functionals on r²SCAN's. Each member has its own lowest route, so the partner atoms can differ, as well as what the series changes. A route has a start and an end. Each is this route's own local minimum, with the reactants or the products side by side, and their lowest form can lie well under it. A site alone was relaxed once from the clean stack's structure, with no search for lower forms. Against 10 measured activation energies of H₂'s reaction with dangling bonds and of the H's loss, with zero-point terms, HSE06 was 0.35 eV off on average (16% of their size). That missed our marks, but beat predicting no change between like cases. The others' mean misses were: HISS 0.36 eV (17%), r²SCAN 0.39 eV (18%). At the Si and Ge of a channel, its barriers counted from H₂ in the gas were on average 0.33 eV too low (21%), and its energies to free an H atom 0.48 eV too high (18%). Some of the measured barriers count from H₂ dissolved in the oxide, which could move that first error by 0.1 eV (6%) either way. Those are all in Si, SiGe, SiC or SiO₂, and no other material's, passivant's or step's energy was checked. On Al₂O₃ on As-terminated In₀.₅Ga₀.₅As(001): Its faces' As was allowed to bond to the film's metal but not to O, which sets a large dipole. Seven As atoms there are threefold. In HSE06 the film's bands, and probably its defects' levels with them, lie 1.7 eV lower against the channel than on a cation-terminated (001) face, and the barrier for electrons is 1.1 eV in place of 2.8. Measured barriers are nearer the latter."], "members": [{"member": "a dangling bond on As, backed by one Al, one Ga and one In, at H107, 1.0 Å into the In₀.₅Ga₀.₅As from interface 2, the lower As-terminated (001) face of In₀.₅Ga₀.₅As under Al₂O₃", "note": "In HSE06 and r²SCAN the program warned that an end may lie above its minimum, which would make the barrier from it too low. In HSE06 the path from the end has to climb at least 0.84 eV out of a well past the top, which is more than its barrier. So no rate is given that way. In HSE06 the path passes a well of at least 0.84 eV, so it is more than one step, and only one of its tops was climbed. In HSE06 the path dips at least 0.32 eV under its start on that side of the top, so the barrier from that dip is higher. In r²SCAN the path from the end has to climb at least 0.76 eV out of a well past the top, which is more than its barrier. So no rate is given that way. In r²SCAN the path passes a well of at least 0.76 eV, so it is more than one step, and only one of its tops was climbed. In r²SCAN the path dips at least 0.27 eV under its start on that side of the top, so the barrier from that dip is higher.", "HSE06": 0.94, "HISS": 0.97, "r²SCAN": 0.89, "r²SCAN+rVV10": 0.88, "RPBE": 0.71}, {"member": "a dangling bond on As, backed by one As, one Ga and one In, at H105, 1.3 Å into the In₀.₅Ga₀.₅As from interface 1, the upper As-terminated (001) face of In₀.₅Ga₀.₅As under Al₂O₃", "note": "In HSE06 and r²SCAN the program warned that an end may lie above its minimum, which would make the barrier from it too low. In HSE06 the path passes a well of at least 0.23 eV, so it is more than one step, and only one of its tops was climbed. In HSE06 the path dips at least 0.13 eV under its start on that side of the top, so the barrier from that dip is higher. In r²SCAN the path passes a well of at least 0.31 eV, so it is more than one step, and only one of its tops was climbed. In r²SCAN the path dips at least 0.19 eV under its start on that side of the top, so the barrier from that dip is higher.", "HSE06": 0.31, "HISS": 0.33, "r²SCAN": 0.23, "r²SCAN+rVV10": 0.24, "RPBE": 0.11}], "agreement": {"margin": 0.05, "all methods": {"on_each_member's_sign": {"agree": 2, "disagree": 0}, "on_each_pair's_order": {"agree": 1, "disagree": 0}}, "HISS against HSE06": {"on_each_member's_sign": {"agree": 2, "disagree": 0}, "on_each_pair's_order": {"agree": 1, "disagree": 0}, "mean_difference": 0.025, "mean_absolute_difference_as_percent_of_the_mean_size": 4.0, "mean_absolute_difference_in_changes_between_members_as_percent_of_their_mean_size": 1.6}, "r²SCAN against HSE06": {"on_each_member's_sign": {"agree": 2, "disagree": 0}, "on_each_pair's_order": {"agree": 1, "disagree": 0}, "mean_difference": -0.065, "mean_absolute_difference_as_percent_of_the_mean_size": 10.4, "mean_absolute_difference_in_changes_between_members_as_percent_of_their_mean_size": 4.8}, "r²SCAN+rVV10 against HSE06": {"on_each_member's_sign": {"agree": 2, "disagree": 0}, "on_each_pair's_order": {"agree": 1, "disagree": 0}, "mean_difference": -0.065, "mean_absolute_difference_as_percent_of_the_mean_size": 10.4, "mean_absolute_difference_in_changes_between_members_as_percent_of_their_mean_size": 1.6}, "RPBE against HSE06": {"on_each_member's_sign": {"agree": 2, "disagree": 0}, "on_each_pair's_order": {"agree": 1, "disagree": 0}, "mean_difference": -0.215, "mean_absolute_difference_as_percent_of_the_mean_size": 34.4, "mean_absolute_difference_in_changes_between_members_as_percent_of_their_mean_size": 4.8}}}, {"quantity": "the top's height over the separated reactants, with the site neutral, any molecule in the gas and any carrier at the band edge of In₀.₅Ga₀.₅As, in eV", "methods_and_checks": ["Plane-wave PAW DFT, with waves that fade out about a cutoff of 510 eV and end at 561, the one k-point (¼, ¼, ¼) and 0.01 eV of Gaussian smearing. A learned potential proposed each route, and r²SCAN and HSE06 each relaxed its ends and its elastic band, unless a member's note says otherwise. The other hybrids are single points on HSE06's path, and the other functionals on r²SCAN's. Each member has its own lowest route, so the partner atoms can differ, as well as what the series changes. A route has a start and an end. Each is this route's own local minimum, with the reactants or the products side by side, and their lowest form can lie well under it. A site alone was relaxed once from the clean stack's structure, with no search for lower forms. Against 10 measured activation energies of H₂'s reaction with dangling bonds and of the H's loss, with zero-point terms, HSE06 was 0.35 eV off on average (16% of their size). That missed our marks, but beat predicting no change between like cases. The others' mean misses were: HISS 0.36 eV (17%), r²SCAN 0.39 eV (18%). At the Si and Ge of a channel, its barriers counted from H₂ in the gas were on average 0.33 eV too low (21%), and its energies to free an H atom 0.48 eV too high (18%). Some of the measured barriers count from H₂ dissolved in the oxide, which could move that first error by 0.1 eV (6%) either way. Those are all in Si, SiGe, SiC or SiO₂, and no other material's, passivant's or step's energy was checked. On Al₂O₃ on As-terminated In₀.₅Ga₀.₅As(001): Its faces' As was allowed to bond to the film's metal but not to O, which sets a large dipole. Seven As atoms there are threefold. In HSE06 the film's bands, and probably its defects' levels with them, lie 1.7 eV lower against the channel than on a cation-terminated (001) face, and the barrier for electrons is 1.1 eV in place of 2.8. Measured barriers are nearer the latter."], "members": [{"member": "a dangling bond on As, backed by one Al, one Ga and one In, at H107, 1.0 Å into the In₀.₅Ga₀.₅As from interface 2, the lower As-terminated (001) face of In₀.₅Ga₀.₅As under Al₂O₃", "note": "In HSE06 and r²SCAN the program warned that an end may lie above its minimum, which would make the barrier from it too low. In HSE06 the path from the end has to climb at least 0.84 eV out of a well past the top, which is more than its barrier. So no rate is given that way. In HSE06 the path passes a well of at least 0.84 eV, so it is more than one step, and only one of its tops was climbed. In HSE06 the path dips at least 0.32 eV under its start on that side of the top, so the barrier from that dip is higher. In r²SCAN the path from the end has to climb at least 0.76 eV out of a well past the top, which is more than its barrier. So no rate is given that way. In r²SCAN the path passes a well of at least 0.76 eV, so it is more than one step, and only one of its tops was climbed. In r²SCAN the path dips at least 0.27 eV under its start on that side of the top, so the barrier from that dip is higher.", "HSE06": 1.17, "HISS": 1.12, "r²SCAN": 0.86, "r²SCAN+rVV10": 0.69, "RPBE": 1.4}, {"member": "a dangling bond on As, backed by one As, one Ga and one In, at H105, 1.3 Å into the In₀.₅Ga₀.₅As from interface 1, the upper As-terminated (001) face of In₀.₅Ga₀.₅As under Al₂O₃", "note": "In HSE06 and r²SCAN the program warned that an end may lie above its minimum, which would make the barrier from it too low. In HSE06 the path passes a well of at least 0.23 eV, so it is more than one step, and only one of its tops was climbed. In HSE06 the path dips at least 0.13 eV under its start on that side of the top, so the barrier from that dip is higher. In r²SCAN the path passes a well of at least 0.31 eV, so it is more than one step, and only one of its tops was climbed. In r²SCAN the path dips at least 0.19 eV under its start on that side of the top, so the barrier from that dip is higher.", "HSE06": 1.59, "HISS": 1.65, "r²SCAN": 1.2, "r²SCAN+rVV10": 1.05, "RPBE": 1.57}], "agreement": {"margin": 0.05, "all methods": {"on_each_member's_sign": {"agree": 2, "disagree": 0}, "on_each_pair's_order": {"agree": 1, "disagree": 0}}, "HISS against HSE06": {"on_each_member's_sign": {"agree": 2, "disagree": 0}, "on_each_pair's_order": {"agree": 1, "disagree": 0}, "mean_difference": 0.005, "mean_absolute_difference_as_percent_of_the_mean_size": 4.0, "mean_absolute_difference_in_changes_between_members_as_percent_of_their_mean_size": 26.2}, "r²SCAN against HSE06": {"on_each_member's_sign": {"agree": 2, "disagree": 0}, "on_each_pair's_order": {"agree": 1, "disagree": 0}, "mean_difference": -0.35, "mean_absolute_difference_as_percent_of_the_mean_size": 25.4, "mean_absolute_difference_in_changes_between_members_as_percent_of_their_mean_size": 19.0}, "r²SCAN+rVV10 against HSE06": {"on_each_member's_sign": {"agree": 2, "disagree": 0}, "on_each_pair's_order": {"agree": 1, "disagree": 0}, "mean_difference": -0.51, "mean_absolute_difference_as_percent_of_the_mean_size": 37.0, "mean_absolute_difference_in_changes_between_members_as_percent_of_their_mean_size": 14.3}, "RPBE against HSE06": {"on_each_member's_sign": {"agree": 2, "disagree": 0}, "on_each_pair's_order": {"agree": 1, "disagree": 0}, "mean_difference": 0.105, "mean_absolute_difference_as_percent_of_the_mean_size": 9.1, "mean_absolute_difference_in_changes_between_members_as_percent_of_their_mean_size": 59.5}}}, {"quantity": "the reaction energy between the separated reactants and products, in eV", "methods_and_checks": ["Plane-wave PAW DFT, with waves that fade out about a cutoff of 510 eV and end at 561, the one k-point (¼, ¼, ¼) and 0.01 eV of Gaussian smearing. A learned potential proposed each route, and r²SCAN and HSE06 each relaxed its ends and its elastic band, unless a member's note says otherwise. The other hybrids are single points on HSE06's path, and the other functionals on r²SCAN's. Each member has its own lowest route, so the partner atoms can differ, as well as what the series changes. A route has a start and an end. Each is this route's own local minimum, with the reactants or the products side by side, and their lowest form can lie well under it. A site alone was relaxed once from the clean stack's structure, with no search for lower forms. Against 10 measured activation energies of H₂'s reaction with dangling bonds and of the H's loss, with zero-point terms, HSE06 was 0.35 eV off on average (16% of their size). That missed our marks, but beat predicting no change between like cases. The others' mean misses were: HISS 0.36 eV (17%), r²SCAN 0.39 eV (18%). At the Si and Ge of a channel, its barriers counted from H₂ in the gas were on average 0.33 eV too low (21%), and its energies to free an H atom 0.48 eV too high (18%). Some of the measured barriers count from H₂ dissolved in the oxide, which could move that first error by 0.1 eV (6%) either way. Those are all in Si, SiGe, SiC or SiO₂, and no other material's, passivant's or step's energy was checked. On Al₂O₃ on As-terminated In₀.₅Ga₀.₅As(001): Its faces' As was allowed to bond to the film's metal but not to O, which sets a large dipole. Seven As atoms there are threefold. In HSE06 the film's bands, and probably its defects' levels with them, lie 1.7 eV lower against the channel than on a cation-terminated (001) face, and the barrier for electrons is 1.1 eV in place of 2.8. Measured barriers are nearer the latter."], "members": [{"member": "a dangling bond on As, backed by one Al, one Ga and one In, at H107, 1.0 Å into the In₀.₅Ga₀.₅As from interface 2, the lower As-terminated (001) face of In₀.₅Ga₀.₅As under Al₂O₃", "note": "In HSE06 and r²SCAN the program warned that an end may lie above its minimum, which would make the barrier from it too low. In HSE06 the path from the end has to climb at least 0.84 eV out of a well past the top, which is more than its barrier. So no rate is given that way. In HSE06 the path passes a well of at least 0.84 eV, so it is more than one step, and only one of its tops was climbed. In HSE06 the path dips at least 0.32 eV under its start on that side of the top, so the barrier from that dip is higher. In r²SCAN the path from the end has to climb at least 0.76 eV out of a well past the top, which is more than its barrier. So no rate is given that way. In r²SCAN the path passes a well of at least 0.76 eV, so it is more than one step, and only one of its tops was climbed. In r²SCAN the path dips at least 0.27 eV under its start on that side of the top, so the barrier from that dip is higher.", "HSE06": 0.52, "HISS": 0.54, "r²SCAN": 0.3, "r²SCAN+rVV10": 0.24, "RPBE": 0.39}, {"member": "a dangling bond on As, backed by one As, one Ga and one In, at H105, 1.3 Å into the In₀.₅Ga₀.₅As from interface 1, the upper As-terminated (001) face of In₀.₅Ga₀.₅As under Al₂O₃", "note": "In HSE06 and r²SCAN the program warned that an end may lie above its minimum, which would make the barrier from it too low. In HSE06 the path passes a well of at least 0.23 eV, so it is more than one step, and only one of its tops was climbed. In HSE06 the path dips at least 0.13 eV under its start on that side of the top, so the barrier from that dip is higher. In r²SCAN the path passes a well of at least 0.31 eV, so it is more than one step, and only one of its tops was climbed. In r²SCAN the path dips at least 0.19 eV under its start on that side of the top, so the barrier from that dip is higher.", "HSE06": 0.17, "HISS": 0.2}], "agreement": {"margin": 0.05, "all methods": {"on_each_member's_sign": {"agree": 2, "disagree": 0}, "on_each_pair's_order": {"agree": 1, "disagree": 0}}, "HISS against HSE06": {"on_each_member's_sign": {"agree": 2, "disagree": 0}, "on_each_pair's_order": {"agree": 1, "disagree": 0}, "mean_difference": 0.025, "mean_absolute_difference_as_percent_of_the_mean_size": 7.2, "mean_absolute_difference_in_changes_between_members_as_percent_of_their_mean_size": 2.9}}}]}